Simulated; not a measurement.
{"formula": "V", "space_group": "Fd-3m", "property": "electric field gradients and quadrupole couplings", "method": {"name": "r²SCAN", "program": "dft", "known_error": "In our tests on 74 crystals, none a known magnet or with a U, 83 quadrupole couplings lay typically 10% from the measured ones, but small ones can be far off, and in four salts with nearly degenerate d orbitals Fe's Mössbauer splittings were mostly 1.6 to 3 times too large."}, "notes": ["The gradients are for atoms at rest. Vzz is the tensor's principal value of largest size. A coupling is the size of eQVzz/h, for the isotope's tabulated quadrupole moment Q (Stone, IAEA, INDC(NDS)-0833, 2021). A site's number counts its element's sites in the structure's order.", "The gradients are those of the magnetic state, whose order, uneven filling of the orbitals or slight distortion can give a site a gradient or an asymmetry that the structure's symmetry forbids. Where it makes a site's atoms differ, the largest is given. An NQR line leaves out the hyperfine field of that order, which would split it.", "The remaining notes are on the crystal's structure and ground state.", "r²SCAN can give a metal moments that are too large, or that the real one lacks, and can choose the wrong order."], "caution": "The crystal's structure or ground state is in some doubt; see the notes after the results.", "values": {"sites": {"V1": {"Vzz_1e21_V_per_m2": 0.0}, "V2": {"Vzz_1e21_V_per_m2": 3.92, "asymmetry": 0.0, "Vzz_axis": "along ⟨111⟩", "isotope": "51V", "quadrupole_coupling_size_MHz": 4.93, "highest_NQR_line_MHz": 1.06}}}, "structure": {"origin_choice": 2, "cell": {"a": 6.912}, "sites": [["V", "8a", 0.125, 0.125, 0.125], ["V", "16d", 0.5, 0.5, 0.5]], "relaxed_in": "r²SCAN", "starting_structure": "a calculated one from the Alexandria database"}, "ground_state": {"method": "r²SCAN", "program": "dft", "energy_above_hull_meV_per_atom": 107, "magnetic_order": "antiferromagnetic"}, "notes_on_the_results": {"notes": ["By Löwdin's projections, V2's d orbitals hold 4.11 electrons, and dxy + dx²−y² − (dxz + dyz)/2 − dz² is −0.22, with z along the axis of Vzz. These counts move charge from anions to cations, so they compare only between sites with like neighbours, and to about 0.03 electron. A positive imbalance makes Vzz more positive, but uneven p orbitals, which aren't counted, often outweigh it.", "The remaining notes are on the crystal's structure and ground state.", "Another structure of this formula, a measured one (COD 4302557) in space group Im-3m, lies 107 meV per atom below the crystal."]}, "run_times": {"this_property": ["r²SCAN single point with electric field gradients (6 atoms, 17×17×17 k-mesh, spin-polarised): 20 s on 16 vCPUs (AMD EPYC).", "r²SCAN single point with electric field gradients (6 atoms, 13×13×13 k-mesh, spin-polarised): 83 s on 4 vCPUs (AMD EPYC).", "r²SCAN single point (6 atoms, 10×10×10 k-mesh, spin-polarised): 44 s on 4 vCPUs (AMD EPYC).", "Together these used 14 vCPU-minutes."]}}